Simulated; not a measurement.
{"formula": "Dy4GaSbS9", "space_group": "Aea2", "property": "relaxed structure and ground state", "method": {"name": "rVV10", "program": "VASP 6.6.1", "in_general": "The crystal is relaxed with density functional theory in VASP, a plane-wave PAW code, using rVV10, a nonlocal van der Waals functional, with spin. DFT starts from a learned potential's guess (PET-MAD or PET-OMat) where that lies near the starting structure, and from the starting structure too where the guess goes far. A few collinear magnetic orders are tried wherever a moment survives, and the relaxation keeps the starting symmetry unless such an order lowers it. All this is at 0 K, for perfectly ordered crystals, without zero-point energy, spin–orbit coupling or a Hubbard U. VASP gives the energies, forces and stresses, and our own optimiser moves the atoms and the cell, with the stress corrected for the finite cutoff.", "caveats": ["Holding 4f in the core can leave false steps in formation energy against La and Lu, which keep it in the valence. We haven't measured them in rVV10. A frozen 4f shell overstates the lanthanides' contraction. In our r²SCAN tests against measured cells, insulators' volumes were typically 2% too large with Pr or Nd and 1 to 2% too small with Dy to Tm, against 0.5% too large with Y, La or Lu.", "Our PAW files hold the 4f electrons of Dy in the core, as those of a trivalent ion, so its 4f moments and levels are left out unless a method treats that shell by name."]}, "notes": ["Dy is calculated as trivalent, with its 4f electrons held in the core, so their moment and levels are left out.", "Holding 4f in the core can leave false steps in formation energy against La and Lu, which keep it in the valence. We haven't measured them in rVV10. A frozen 4f shell overstates the lanthanides' contraction. In our r²SCAN tests against measured cells, insulators' volumes were typically 2% too large with Pr or Nd and 1 to 2% too small with Dy to Tm, against 0.5% too large with Y, La or Lu."], "values": {"volume_Å3_per_atom": 22.44, "density_g_per_cm3": 5.58, "formation_energy_eV_per_atom": -1.63, "band_gap_eV": 2.14, "least_direct_gap_eV": 2.21, "magnetic_order_without_4f_moments": "none"}, "structure": {"cell": {"a": 13.623, "b": 13.958, "c": 14.158}, "sites": [["Dy", "8b", 0.0998, 0.1713, 0], ["Dy", "8b", 0.1028, 0.1093, 0.4522], ["Dy", "8b", 0.1868, 0.1653, 0.7186], ["Dy", "8b", 0.1878, 0.3904, 0.4908], ["Ga", "8b", 0.0896, 0.3945, 0.2262], ["Sb", "8b", 0.1143, 0.4197, 0.7592], ["S", "4a", 0, 0, 0.0073], ["S", "4a", 0, 0, 0.6303], ["S", "8b", 0.0146, 0.1947, 0.8193], ["S", "8b", 0.0689, 0.2543, 0.5751], ["S", "8b", 0.0824, 0.0961, 0.254], ["S", "8b", 0.1, 0.4092, 0.9353], ["S", "8b", 0.1898, 0.3002, 0.1311], ["S", "8b", 0.1954, 0.4878, 0.316], ["S", "8b", 0.2436, 0.2321, 0.3864], ["S", "8b", 0.2468, 0.0571, 0.0706]], "relaxed_in": "rVV10", "starting_structure": "a measured one from the Crystallography Open Database", "before_relaxation": {"space_group": "Aea2", "cell": {"a": 13.476, "b": 13.81, "c": 14.011}, "sites": [["Dy", "8b", 0.1007, 0.1714, 0], ["Dy", "8b", 0.1037, 0.1111, 0.448], ["Dy", "8b", 0.183, 0.1655, 0.717], ["Dy", "8b", 0.1869, 0.3905, 0.4901], ["Ga", "8b", 0.0917, 0.3945, 0.2268], ["Sb", "8b", 0.113, 0.4199, 0.7597], ["S", "4a", 0, 0, 0.0085], ["S", "4a", 0, 0, 0.6344], ["S", "8b", 0.0104, 0.1956, 0.8212], ["S", "8b", 0.0681, 0.2534, 0.5738], ["S", "8b", 0.0818, 0.0944, 0.2499], ["S", "8b", 0.0991, 0.4103, 0.9335], ["S", "8b", 0.1902, 0.301, 0.1311], ["S", "8b", 0.1966, 0.4888, 0.3156], ["S", "8b", 0.2453, 0.2338, 0.3845], ["S", "8b", 0.2485, 0.0574, 0.0693]]}}, "measured": ["Measured at an unlisted temperature: a = 13.476 Å, b = 13.810 Å and c = 14.011 Å (Chen et al., Journal of the American Chemical Society, 2011; COD 4105843). The relaxed volume is 3.2% larger. In the measured cell, the relaxed fractional coordinates put every atom within 0.07 Å of its measured place."], "notes_on_the_results": {"notes": ["Relaxed Dy₄GaSbS₉: space group Aea2, 60 atoms in the primitive cell, 22.44 Å³ per atom, 5.58 g/cm³", "Neighbours: Dy1 has 7 S (6 at 2.74 to 2.86 and 1 at 3.44 Å) [1 more S at 3.75 Å]. Dy2 has 7 S (6 at 2.71 to 2.83 and 1 at 3.26 Å) [2 more S at 3.69 to 3.76 Å]. Dy3 has 8 S (6 at 2.72 to 2.87 and 2 at 3.33 to 3.66 Å). Dy4 has 7 S at 2.71 to 3.01 Å [1 more S at 3.86 Å]. Ga has 4 S (1 at 2.30, 2 at 2.32 and 1 at 2.35 Å) [GaS₄ tetrahedron, angles 106 to 113°]. Sb has 4 S (2 at 2.50, 1 at 2.69 and 1 at 2.87 Å) [SbS₄, all to one side, with angles of 79 to 159°]. S1 has 4 Dy (2 at 2.75 and 2 at 2.99 Å). S2 has 2 Ga at 2.35 Å (109° apart) and 4 Dy (2 at 3.26 and 2 at 3.66 Å). S3 has 1 Ga at 2.30 Å and 2 Dy at 2.78 and 2.83 Å. S4 and S9 have 4 Dy at 2.71 to 2.87 Å. S5 has 2 Sb at 2.50 and 2.69 Å and 2 Dy at 2.83 and 3.33 Å. S6 has 1 Sb at 2.50 Å and 4 Dy (3 at 2.79 to 3.01 and 1 at 3.44 Å). S7 has 1 Ga at 2.32 Å and 3 Dy (1 at 2.81, 1 at 2.86 and 1 at 2.88 Å). S8 has 1 Ga at 2.32 Å, 2 Dy at 2.83 and 2.84 Å and 1 Sb at 2.87 Å. S10 has 4 Dy (1 at 2.71, 2 at 2.74 and 1 at 2.75 Å). The shortest Dy–Sb distance is 3.73 Å, Ga–Ga 3.83 Å, Sb–Sb 3.84 Å and Dy–Ga 3.86 Å.", "Formation energy: −1.630 eV per atom, from hcp Dy (space group P6_3/mmc), α-Ga (space group Cmce), rhombohedral Sb (space group R-3m) and orthorhombic S₈ (space group Fddd).", "Magnetism: no moments survive from a start with parallel spins. Dy's 4f moment is left out, since its 4f electrons are held in the core.", "Band gap (rVV10): 2.14 eV, indirect, from a point near k = (0.33, 0, 0) to the zone-boundary point k = (0, 0, 1). The least direct gap is 2.21 eV, at a point near k = (0.3, 0.05, 0.06). Here k is in the reciprocal axes of the conventional cell."]}, "run_times": {"this_calculation": ["The learned potential PET-OMat, first guess at the structure, which DFT may not use (60 atoms): 9 s on 4 vCPUs (Intel Xeon).", "VASP, rVV10 single point, 2 runs (60 atoms): 7.8 min (4 k-points, spin-polarised, light settings) and 12 min (3×3×3 k-mesh) on 32 vCPUs.", "The learned potential PET-OMat, finite-difference Hessian to precondition DFT's relaxation (60 atoms): 15 s on 4 vCPUs (Intel Xeon).", "VASP, rVV10 relaxation (60 atoms, 4 k-points, 4 steps): 17 min on 32 vCPUs (Intel Xeon).", "VASP, rVV10 single point with band energies (60 atoms, 8 k-points, bands at 99 k-points): 97 min on 32 vCPUs (AMD EPYC).", "Together these used 71 vCPU-hours."]}}